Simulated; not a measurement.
{"formula": "Ti5Pt4Ga", "space_group": "P4/mmm", "property": "magnetic moments under pressure", "method": {"name": "r²SCAN, from cells of slightly less and more volume with the shape and atoms relaxed, at 0 K", "program": "dft", "known_error": "In our tests of r²SCAN on three strongly magnetic metals, the net moment's fall with pressure was within 12% of the measured one in two of them, but three times too small in YFe₂, and in 29 crystals whose d ln m/d ln V was 1 or more, another meta-GGA found no magnetic order in half, and typically differed by a factor of two in the rest."}, "notes": ["The values leave out spin–orbit coupling.", "The remaining notes are on the crystal's structure and ground state.", "r²SCAN can give a metal moments that are too large, or that the real one lacks, and can choose the wrong order."], "caution": "The crystal's structure or ground state is in some doubt; see the notes after the results.", "structure": {"cell": {"a": 2.816, "c": 19.486}, "sites": [["Ti", "1a", 0, 0, 0], ["Ti", "2g", 0, 0, 0.1991], ["Ti", "2g", 0, 0, 0.3973], ["Pt", "2h", 0.5, 0.5, 0.0992], ["Pt", "2h", 0.5, 0.5, 0.2985], ["Ga", "1d", 0.5, 0.5, 0.5]], "relaxed_in": "r²SCAN", "starting_structure": "a calculated one from the Alexandria database"}, "values": {"log_moment_slope_with_log_volume": 1.05, "hydrostatic_bulk_modulus_GPa": 183}, "ground_state": {"method": "r²SCAN", "program": "dft", "energy_above_hull_meV_per_atom": 26, "magnetic_order": "antiferromagnetic", "kind_of_order_is_decided_in_this_method": false}, "notes_on_the_results": {"notes": ["With 2% less and more volume (steps of 0.02 in ln V), and the shape and atoms relaxed, in the same magnetic order, the pressure changes by +3.84 and −3.49 GPa, which is a bulk modulus of 183 GPa. Each 1% of volume changes a by 0.34% and c by 0.32%.", "The integral of the spin density's size, which is 0.44 μB per atom, changes by −2.12% when squeezed and by +2.07% when stretched, so d ln m/d ln V is 1.05.", "The remaining notes are on the crystal's structure and ground state.", "The magnetic order is undecided, since the lowest states are too close to rank with confidence."]}, "run_times": {"this_property": ["r²SCAN relaxation in a fixed cell, 5 runs (20 atoms, 324 k-points, spin-polarised): from 43 s to 1.7 min (both of those: 4 steps) on 16 vCPUs, summing to 6.1 min."]}}